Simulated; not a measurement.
{"formula": "Y3SbS6", "space_group": "Cmc2_1", "property": "Mössbauer parameters", "of": {"nucleus": "121Sb"}, "method": {"name": "r²SCAN", "program": "dft", "known_error": "In our tests its isomer shifts missed 16 measured ones by 0.5 mm/s on average, and its quadrupole couplings missed 83 measured ones of various elements, three of them Sb's, by 10% in the median."}, "notes": ["The parameters are for atoms at rest. Velocities are for the γ ray of 37.13 keV. The coupling is eQVzz, for the ground level's tabulated quadrupole moment Q of −543 mb (Stone, IAEA, INDC(NDS)-0833, 2021).", "The isomer shift is against InSb, from the density at the nucleus by a straight line that is fitted to the measured shifts of 16 sites. In our tests that line put InSb itself at +0.47 mm/s, and not at zero. How well it ranks similar crystals hasn't been tested.", "Spin–orbit coupling is left out, which can move the gradients at and beside Sb. In our tests it moved some heavy elements' by next to nothing, and Bi's in Bi₂Se₃ by over half.", "The remaining notes are on the crystal's structure and ground state.", "The gap in r²SCAN is typically 20 to 30% too narrow, by our tests."], "structure": {"cell": {"a": 10.589, "b": 13.339, "c": 6.809}, "sites": [["Y", "4a", 0, 0.0956, 0], ["Y", "8b", 0.1854, 0.3986, 0.0898], ["Sb", "4a", 0, 0.3215, 0.6115], ["S", "4a", 0, 0.269, 0.2277], ["S", "4a", 0, 0.4866, 0.8578], ["S", "8b", 0.1656, 0.0293, 0.2907], ["S", "8b", 0.1666, 0.2336, 0.8052]], "relaxed_in": "r²SCAN", "starting_structure": "a calculated one from the Alexandria database"}, "values": {"sites": {"Sb": {"isomer_shift_mm_per_s": -7.12, "quadrupole_coupling_mm_per_s": 3.72, "Vzz_1e21_V_per_m2": -8.48, "asymmetry": 0.22, "Vzz_axis": "at 45° to its shortest bond (to S)"}}}, "ground_state": {"method": "r²SCAN", "program": "dft", "energy_above_hull_meV_per_atom": 67, "magnetic_order": "none"}, "notes_on_the_results": {"notes": ["By Löwdin's projections, Sb's valence shell holds 1.89 s and 2.31 p electrons, of which the p orbital along the axis of Vzz holds 0.81 electrons, and the two across it 0.75 each on average. These counts move charge from anions to cations, so they compare only between sites with like neighbours, and to about 0.03 electron. In our tests an imbalance of under 0.2 electron followed the gradient poorly. In a few test crystals an s electron was worth about −19 mm/s of shift, and a p electron +1."]}, "run_times": {"this_property": ["r²SCAN single point with electric field gradients (20 atoms, 90 k-points): 39 s on 4 vCPUs (AMD EPYC).", "r²SCAN single point (20 atoms, 90 k-points): 44 s on 4 vCPUs (AMD EPYC).", "Together these used 5.5 vCPU-minutes."]}}